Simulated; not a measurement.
{"formula": "BaCu2GaSe4", "space_group": "I-42m", "property": "electric field gradients and quadrupole couplings", "method": {"name": "r²SCAN", "program": "dft", "known_error": "In our tests on 74 crystals, none a known magnet or with a U, 83 quadrupole couplings lay typically 10% from the measured ones, but small ones can be far off, and in four salts with nearly degenerate d orbitals Fe's Mössbauer splittings were mostly 1.6 to 3 times too large."}, "notes": ["The gradients are for atoms at rest. Vzz is the tensor's principal value of largest size. A coupling is the size of eQVzz/h, for the isotope's tabulated quadrupole moment Q (Stone, IAEA, INDC(NDS)-0833, 2021).", "The gradients are those of the magnetic state, whose order, uneven filling of the orbitals or slight distortion can give a site a gradient or an asymmetry that the structure's symmetry forbids. Where it makes a site's atoms differ, the largest is given. An NQR line leaves out the hyperfine field of that order, which would split it."], "caution": "Some of these results are doubtful; see the notes after them.", "structure": {"cell": {"a": 6.753, "c": 8.467}, "sites": [["Ba", "2a", 0, 0, 0], ["Cu", "4d", 0, 0.5, 0.25], ["Ga", "2b", 0, 0, 0.5], ["Se", "8i", 0.201, 0.201, 0.3274]], "relaxed_in": "r²SCAN", "starting_structure": "a calculated one from the Alexandria database"}, "values": {"sites": {"Ba": {"Vzz_1e21_V_per_m2": -1.09, "asymmetry": 0.0, "isotope": "137Ba", "quadrupole_coupling_size_MHz": 6.22, "highest_NQR_line_MHz": 3.11}, "Cu": {"Vzz_1e21_V_per_m2": 1.21, "asymmetry": 0.0, "Vzz_axis": "along c", "isotope": "63Cu", "quadrupole_coupling_size_MHz": 6.42, "highest_NQR_line_MHz": 3.21}, "Ga": {"Vzz_1e21_V_per_m2": -1.07, "asymmetry": 0.0, "isotope": "69Ga", "quadrupole_coupling_size_MHz": 4.42, "highest_NQR_line_MHz": 2.21}, "Se": {"Vzz_1e21_V_per_m2": -25.0, "asymmetry": 0.01}}}, "ground_state": {"method": "r²SCAN", "program": "dft", "energy_above_hull_meV_per_atom": 73, "magnetic_order": "ferromagnetic", "kind_of_order_is_decided_in_this_method": false}, "notes_on_the_results": {"notes": ["By Löwdin's projections, Cu's d orbitals hold 9.73 electrons, and dxy + dx²−y² − (dxz + dyz)/2 − dz² is −0.15, with z along the axis of Vzz. These counts move charge from anions to cations, so they compare only between sites with like neighbours, and to about 0.03 electron. A positive imbalance makes Vzz more positive, but uneven p orbitals, which aren't counted, often outweigh it.", "At Ba, Ga and Se, a coarser mesh of k-points may change the gradient by up to a quarter, or by 0.04 × 10²¹ V/m² where it is small.", "The remaining notes are on the crystal's structure and ground state.", "The magnetic order is undecided, since the lowest states are too close to rank with confidence. DFT often gives a metal weak moments that the real one lacks, so this one's may not be real."]}, "run_times": {"this_property": ["r²SCAN single point with electric field gradients, 2 runs (8 atoms, spin-polarised): 66 s (10×10×10 k-mesh) and 3.4 min (13×13×13 k-mesh) on 16 vCPUs (AMD EPYC).", "r²SCAN single point (8 atoms, 8×8×8 k-mesh, spin-polarised): 3.3 min on 4 vCPUs (Intel Xeon).", "Together these used 86 vCPU-minutes."]}}